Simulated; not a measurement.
{"formula": "CrTa2O6", "space_group": "P4_2/mnm", "property": "surface energy and band edges", "of": {"face": "(0 0 1)", "termination": "half a plane of CrO2, with TaO2 at 1.50 Å beneath it as cut"}, "method": {"name": "r²SCAN on a slab, with HSE06 for the band edges that are marked so", "program": "dft", "known_error": "Magnets with a gap are untested, and on ten faces of other crystals ionisation energies were on average 0.8 eV too low in r²SCAN and 0.4 eV off in HSE06, and up to 1.7 and 1.1 too low."}, "notes": ["The slab was started in the crystal's magnetic order, and no other was tried at the face.", "The band edges given are the crystal's own.", "The surface stress is rough: in our test on one face of a metal, it went from 0.8 to 1.9 N/m with the mesh and the thickness.", "The moments are sizes, for each element's outermost atoms, however deep those lie. Each is within a sphere whose radius is about 0.4 of its atom's shortest bond, so a change in that bond at the face changes the value by that alone.", "The cut leaves half of one plane on each side, and a face that ends in a whole plane can have very different values.", "The cut breaks 13.5 Cr–O (1.97 to 2.01 Å) and 9.0 Ta–O (2.00 Å) bonds per nm², for the two new faces together.", "The slab's atoms weren't shaken in DFT, so any distortion that orders the orbitals at the face may have been missed. In our tests with a U on six faces whose ions have a choice of orbitals, shaking lowered two surface energies, by 12 and 23%.", "The slab is bare and stoichiometric. A learned potential (PET-OMat) chose its cut and starting positions, from which r²SCAN relaxed it, with its middle held. A reconstruction may have been missed.", "The values leave out spin–orbit coupling.", "The remaining notes are on the crystal's structure and ground state.", "r²SCAN can choose the wrong magnetic order, or give one to a crystal that really has none.", "r²SCAN puts the magnetic metals Cr, Fe and Co too low in energy beside many of their compounds, so this crystal's energy above the hull may be too high."], "caution": "Some of these results are doubtful; see the notes after them.", "structure": {"cell": {"a": 4.711, "c": 9.044}, "sites": [["Cr", "2a", 0, 0, 0], ["Ta", "4e", 0, 0, 0.3376], ["O", "4f", 0.2963, 0.2963, 0], ["O", "8j", 0.3003, 0.3003, 0.3331]], "relaxed_in": "r²SCAN", "starting_structure": "a calculated one from the Materials Project", "slab": {"atoms": 108, "thickness_A": 27.1, "surface_cell": {"a": 4.71, "b": 9.42, "gamma": 90.0}}}, "values": {"surface_energy_J_per_m2": 1.54, "ionisation_energy_eV": 4.42, "electron_affinity_eV": 4.16, "ionisation_energy_hse06_eV": 4.94, "electron_affinity_hse06_eV": 3.96, "work_function_eV": 4.16, "gap_at_face_eV": 0.0, "tensile_surface_stress_averaged_over_directions_N_per_m": -1.6, "outer_atoms_move_out_from_slab_middle_A": {"Cr": 0.49, "O": {"least": 0.02, "greatest": 0.27}}, "moment_within_spheres_of_topmost_atoms_μB": {"Cr": 3.21}, "their_moment_within_spheres_in_the_crystal_μB": {"Cr": 2.47}}, "ground_state": {"method": "r²SCAN", "program": "dft", "energy_above_hull_meV_per_atom": 16, "magnetic_order": "antiferromagnetic"}, "notes_on_the_results": {"notes": ["Relaxing forms new Cr–O bonds of 1.99 Å in place of severed ones.", "It moves Cr atoms by up to 1.9 Å, so the values are of a face that has rearranged, and may no longer end as it was cut.", "The slab has next to no gap. That may be because its faces have states of their own, but also because its d or f electrons have filled other orbitals than in the crystal, so all its values are doubtful.", "HSE06 was run on a mesh that is coarse for a slab with no gap, so its band edges are less sure.", "The surface stress isn't converged with thickness: a thinner slab gives -0.8 N/m.", "In r²SCAN+U (U = 1 eV on Cr) the crystal is a metal. Here it's relaxed and cut without the U, which our slabs keep only for closed shells, or for magnets with a clear gap. The slab's d or f electrons may still have settled in other orbitals than the crystal's, which isn't checked directly.", "The remaining notes are on the crystal's structure and ground state.", "Against the structure on which the magnetic orders were first compared, the lowest one's relaxation strains the crystal by up to 1.3%.", "Without a U, the gap in r²SCAN of a compound with moments on an open d shell can be several times too narrow."]}, "run_times": {"this_property": ["The learned potential PET-OMat, first guess at the structure, which DFT may not use (36 atoms): 14 s on 4 vCPUs (AMD EPYC).", "The learned potential PET-OMat, screening and relaxations of candidate slabs, 4 runs: from 71 s (at most 96 atoms, 1 face) to 9.9 min (at most 200 atoms, 8 faces) on 16 vCPUs (Intel Xeon), summing to 15 min.", "r²SCAN relaxation in a fixed cell, 7 runs (spin-polarised, cell with vacuum): from 2.9 min (72 atoms, 15 k-points, 11 steps) to 17 min (108 atoms, 32 k-points, 10 steps) on 16 vCPUs (AMD EPYC), summing to 56 min.", "r²SCAN single point, 10 runs (spin-polarised): from 33 s (36 atoms, 96 k-points) to 9.8 min (216 atoms, 12 k-points, cell with vacuum) on 16 vCPUs (AMD EPYC), summing to 33 min.", "r²SCAN single point (108 atoms, 72 k-points, spin-polarised, cell with vacuum): 8.2 min on 32 vCPUs (AMD EPYC).", "r²SCAN single point with band energies, 4 runs (spin-polarised): from 15 s (36 atoms, 45 k-points, bands at 1 k-point) to 19 min (216 atoms, 12 k-points, bands at 12 k-points, cell with vacuum) on 16 vCPUs (AMD EPYC), summing to 23 min.", "r²SCAN single point with band energies (108 atoms, 72 k-points, bands at 22 k-points, spin-polarised, cell with vacuum): 8.9 min on 32 vCPUs (AMD EPYC).", "HSE06 single point with band energies (36 atoms, 45 k-points, bands at 11 k-points, spin-polarised): 1.9 min on 32 vCPUs (AMD EPYC).", "PBEsol+U single point (36 atoms, 12 k-points, spin-polarised): 18 s on 4 vCPUs (AMD EPYC).", "HSE06 single point, 3 runs (spin-polarised): from 71 s (36 atoms, 45 k-points) to 15 min (72 atoms, 15 k-points, cell with vacuum) on 16 vCPUs (AMD EPYC), summing to 23 min.", "Together these used 50 vCPU-hours.", "These runs were for 3 cuts of its faces together."]}}